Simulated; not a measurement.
{"material": "amorphous SiO₂/largely crystalline HfO₂ with an oxide layer of 75% Pa and 25% Ga", "family": "dipole layers between amorphous silica and largely crystalline hafnia", "design": {"dopant": "Pa", "codopant": "Ga", "share": 25}, "added_cations_1e14_per_cm2": {"Ga": 1.81, "Pa": 5.44}, "method": "Learned potentials made this structure. NEP89 quenched the two films, and PET-MAD relaxed them, and then, with every mass set to 25 u, melted the middle of the stack at 5000 K, held it at 3200 K for 4.5 ps, cooled it to 1400 K in 9 ps and then to 100 K, and relaxed it. r²SCAN at 500 eV (PAW, Γ point, dipole correction) then relaxed it for up to 12 steps, towards 0.12 eV/Å. Atoms tagged 0 stayed where the potentials put them, and those tagged 2 moved as one body. The undoped stacks' and crystalline oxides' values were calculated beforehand in the DFT code, with the same PAW files. A threshold shift is the vacuum step of a blank, which is the same stack with a layer of HfO₂, less this stack's.", "check_against_measurements": "This method missed its check: for six elements, differences between mean shifts were 0.32 V off, where 0.25 was allowed and predicting no change gives 0.44. That supports a large change's direction, and not its size. The other quantities are unchecked. No measured shift was compared for Ga. No measured shift was compared for Pa.", "limits": "There is no silicon channel, gate metal or fixed charge, and the layer was put at the interface by hand. The potentials have no explicit long-range electrostatics. PET-MAD's energies favour large dipoles more than r²SCAN's do, so it probably exaggerates differences between layers. The slab's free faces can set its gap. The melt's height is fixed by an assumed volume for each oxide, which the added thickness mostly repeats.", "note": "This is one small glass. Its step scatters from glass to glass by 0.6 to 1.2 V, depending on the layer, so only the mean of many is a prediction. A state's shares are as the DFT code divides it among the atoms, and another division would give other shares.", "zero_of_the_shifts": "The blank only adds HfO₂ to HfO₂, which should shift nothing, yet its vacuum step lies 0.26 ± 0.05 V from that of the stack with no layer, for an unknown cause. So the zero of these shifts is unsure by about that much, and those from the blank were mostly more negative than the measured ones. This layer's mean shift is negative from the blank and positive from the stack with no layer, so the calculation doesn't show which way it moves a threshold.", "threshold_shift_of_all_cells_V": {"mean": -0.136, "standard_error": 0.065, "cells": 128, "mean_from_the_stack_with_no_layer": 0.129}, "r2SCAN": {"vacuum_step_hafnia_less_silica_eV": 0.057, "slab_gap_eV": 2.76, "highest_filled_state_shares": {"O": 0.95, "Si": 0.0, "Hf": 0.05, "Pa": 0.0, "Ga": 0.0}, "lowest_empty_state_shares": {"O": 0.1, "Si": 0.0, "Hf": 0.0, "Pa": 0.9, "Ga": 0.0}, "threshold_shift_V": -0.831, "largest_force_left_eV_per_angstrom": 0.097, "dopants": {"Ga": {"effective_coordination_number": 3.98, "oxygen_bond_angstrom": 1.866, "share_of_its_oxygens_on_Si": 0.38, "share_of_its_oxygens_on_Hf": 0.62}, "Pa": {"effective_coordination_number": 5.03, "oxygen_bond_angstrom": 2.157, "share_of_its_oxygens_on_Si": 0.38, "share_of_its_oxygens_on_Hf": 0.46}}, "Si_O_Si_bridges": 39, "oxygens_on_one_Si": 17, "O_O_bonds": 0}, "structure_from_the_learned_potentials": {"cell_angstrom": [10.5, 10.5, 30.0], "elements": "O O O O O O Si O O O O Si O Si O O O O O O Si Si O O O Si O O Si Si O O Si O O O Si Si O O O Si O Si O Si O O O O O Si Si Si O O Si Si O Si O Si O Si O O O Si O O O Si O O O Hf O O O Hf Hf Hf O O O Hf Hf O O O O O O O O O O O Hf O O Hf O Hf O Hf O O Hf Hf O O Hf O O Hf Hf Hf O O O O O Hf Hf Hf O O O O O O Hf O O O Hf Hf O O Hf Hf O O Pa Ga Pa Pa O Pa O Pa O O O O O O Pa O O O O Ga O O O O O O", "tags": "10001101011011010100010001101011110100110100101110011000110110110010001012112222121121221212222111111221211221212112211222212111121221121112221211111111111111111111111111", "positions_angstrom": [[9.026, 9.48, 13.768], [0.661, 9.747, 8.443], [6.392, 0.08, 6.178], [7.056, 6.276, 8.068], [7.495, 2.905, 11.844], [6.604, 4.509, 9.959], [3.548, 4.322, 8.69], [2.173, 5.947, 14.874], [1.014, 5.761, 5.82], [2.411, 8.083, 9.577], [5.316, 7.7, 13.491], [2.032, 4.522, 6.119], [1.363, 9.97, 11.086], [6.461, 9.541, 10.242], [0.21, 8.219, 6.325], [8.745, 2.068, 9.717], [8.786, 9.761, 7.168], [3.491, 5.562, 9.681], [6.623, 9.384, 8.592], [3.448, 2.837, 9.337], [7.683, 5.137, 8.998], [4.521, 8.092, 12.147], [4.848, 4.446, 7.72], [6.923, 8.059, 6.242], [3.56, 4.6, 5.467], [10.346, 6.054, 9.73], [3.022, 1.526, 12.347], [0.083, 6.417, 8.231], [1.854, 9.646, 9.588], [8.781, 2.547, 8.192], [10.14, 1.227, 16.287], [2.456, 3.254, 15.384], [1.844, 9.472, 12.599], [3.567, 9.408, 12.524], [0.452, 0.403, 6.064], [4.247, 4.614, 13.979], [10.4, 6.648, 6.621], [6.131, 1.59, 6.745], [1.11, 6.064, 10.633], [6.653, 10.308, 13.166], [1.228, 3.154, 5.67], [2.672, 4.436, 14.329], [7.602, 1.926, 7.304], [0.953, 1.858, 6.631], [1.737, 4.122, 13.026], [5.069, 4.354, 6.114], [8.852, 5.757, 10.073], [5.427, 8.398, 10.834], [5.8, 0.468, 10.607], [2.431, 1.623, 7.24], [10.278, 2.245, 7.685], [0.11, 4.082, 12.978], [8.887, 2.287, 11.328], [3.51, 1.493, 8.432], [5.62, 2.829, 5.793], [5.017, 1.381, 7.899], [6.069, 2.163, 15.615], [6.429, 4.084, 11.533], [8.871, 6.285, 6.135], [2.66, 6.716, 10.42], [7.865, 9.327, 11.083], [7.275, 6.494, 6.476], [5.865, 0.975, 18.973], [8.174, 10.074, 12.554], [2.263, 4.556, 7.731], [8.531, 4.134, 8.06], [9.027, 0.898, 12.086], [10.399, 9.663, 6.997], [6.222, 5.468, 5.721], [3.064, 0.186, 9.242], [1.32, 10.258, 13.886], [7.186, 9.444, 7.057], [2.122, 0.52, 19.446], [3.953, 10.294, 24.521], [7.266, 8.93, 19.751], [9.224, 7.952, 20.246], [9.19, 2.647, 22.519], [7.45, 7.853, 24.475], [7.456, 10.296, 24.524], [5.701, 3.894, 24.103], [5.707, 2.423, 20.364], [7.452, 1.236, 22.998], [0.372, 1.817, 20.849], [7.477, 1.386, 20.912], [3.951, 2.601, 24.47], [0.861, 4.771, 18.408], [3.956, 6.481, 22.997], [9.203, 0.117, 22.71], [5.012, 3.39, 11.684], [3.95, 5.044, 24.529], [9.633, 4.375, 19.518], [2.196, 2.64, 22.518], [0.456, 5.04, 24.533], [9.198, 7.894, 22.518], [5.705, 0.118, 22.706], [7.154, 3.816, 20.303], [10.138, 5.617, 13.098], [9.88, 9.603, 19.35], [2.276, 2.496, 20.319], [3.912, 6.608, 20.878], [5.942, 9.572, 17.145], [5.705, 9.146, 24.096], [5.698, 2.644, 22.515], [0.492, 0.511, 18.237], [7.451, 5.045, 24.533], [8.891, 7.117, 16.349], [4.001, 1.284, 20.93], [0.446, 2.598, 24.474], [9.2, 3.895, 24.108], [5.626, 7.598, 20.189], [5.704, 5.365, 22.713], [10.269, 4.992, 16.747], [7.453, 6.484, 23.003], [7.595, 6.621, 20.83], [7.751, 4.002, 17.522], [2.206, 9.143, 24.096], [0.456, 6.478, 23.001], [9.062, 2.636, 20.405], [1.052, 9.666, 16.965], [2.212, 7.89, 22.511], [7.445, 2.602, 24.476], [3.96, 7.851, 24.469], [9.204, 5.368, 22.721], [4.003, 0.098, 18.871], [3.952, 1.232, 22.996], [10.423, 9.953, 15.297], [0.383, 6.869, 20.874], [4.038, 2.974, 19.186], [8.758, 9.235, 16.719], [0.461, 7.849, 24.468], [8.173, 5.479, 15.325], [2.204, 5.362, 22.711], [9.204, 9.147, 24.101], [7.284, 1.366, 16.372], [3.736, 8.558, 15.826], [0.454, 10.29, 24.526], [7.654, 5.307, 19.08], [3.329, 2.856, 17.125], [1.672, 6.778, 18.58], [2.201, 0.114, 22.707], [0.452, 1.23, 23.0], [2.202, 3.894, 24.103], [8.91, 6.895, 18.425], [5.705, 7.893, 22.511], [8.967, 3.33, 16.028], [0.754, 6.798, 13.916], [4.846, 1.342, 12.391], [6.118, 5.466, 14.563], [5.929, 6.256, 18.813], [3.169, 6.918, 16.918], [4.284, 8.65, 19.091], [5.725, 9.251, 15.129], [5.149, 1.088, 14.777], [4.964, 6.145, 16.194], [1.367, 2.732, 18.302], [3.51, 6.89, 11.754], [9.953, 3.217, 14.194], [2.81, 4.915, 17.444], [7.662, 10.407, 18.162], [1.316, 7.954, 12.652], [9.119, 1.553, 18.682], [10.098, 3.353, 11.585], [10.493, 7.708, 15.339], [2.151, 6.415, 20.409], [5.187, 3.148, 16.52], [7.1, 7.688, 15.453], [6.926, 3.211, 14.674], [3.518, 0.872, 17.175], [6.71, 5.324, 12.51], [1.909, 4.521, 20.203]]}, "structure_after_r2SCAN": {"cell_angstrom": [10.5, 10.5, 30.0], "elements": "O O O O O O Si O O O O Si O Si O O O O O O Si Si O O O Si O O Si Si O O Si O O O Si Si O O O Si O Si O Si O O O O O Si Si Si O O Si Si O Si O Si O Si O O O Si O O O Si O O O Hf O O O Hf Hf Hf O O O Hf Hf O O O O O O O O O O O Hf O O Hf O Hf O Hf O O Hf Hf O O Hf O O Hf Hf Hf O O O O O Hf Hf Hf O O O O O O Hf O O O Hf Hf O O Hf Hf O O Pa Ga Pa Pa O Pa O Pa O O O O O O Pa O O O O Ga O O O O O O", "tags": "10001101011011010100010001101011110100110100101110011000110110110010001012112222121121221212222111111221211221212112211222212111121221121112221211111111111111111111111111", "positions_angstrom": [[8.838, 9.512, 13.724], [0.661, 9.747, 8.443], [6.392, 0.08, 6.178], [7.056, 6.276, 8.068], [7.508, 3.043, 11.85], [6.571, 4.485, 9.9], [3.548, 4.322, 8.69], [2.036, 6.082, 14.843], [1.014, 5.761, 5.82], [2.408, 8.099, 9.548], [5.259, 7.814, 13.425], [2.032, 4.522, 6.119], [1.3, 10.002, 11.044], [6.389, 9.619, 10.207], [0.21, 8.219, 6.325], [8.71, 2.074, 9.716], [8.786, 9.761, 7.168], [3.509, 5.578, 9.669], [6.623, 9.384, 8.592], [3.448, 2.837, 9.337], [7.683, 5.137, 8.998], [4.435, 8.181, 12.097], [4.848, 4.446, 7.72], [6.923, 8.059, 6.242], [3.56, 4.6, 5.467], [10.333, 6.052, 9.731], [2.846, 1.566, 12.162], [0.083, 6.417, 8.231], [1.844, 9.654, 9.576], [8.781, 2.547, 8.192], [9.897, 1.392, 16.15], [2.354, 3.396, 15.231], [1.742, 9.556, 12.578], [3.487, 9.502, 12.504], [0.452, 0.403, 6.064], [4.137, 4.807, 13.842], [10.4, 6.648, 6.621], [6.131, 1.59, 6.745], [1.119, 6.07, 10.598], [6.52, 10.465, 13.079], [1.228, 3.154, 5.67], [2.567, 4.621, 14.225], [7.602, 1.926, 7.304], [0.953, 1.858, 6.631], [1.648, 4.278, 12.921], [5.069, 4.354, 6.114], [8.829, 5.786, 10.056], [5.324, 8.497, 10.781], [5.724, 0.555, 10.519], [2.431, 1.623, 7.24], [10.278, 2.245, 7.685], [0.022, 4.224, 12.879], [8.86, 2.368, 11.313], [3.51, 1.493, 8.432], [5.62, 2.829, 5.793], [5.017, 1.381, 7.899], [5.848, 2.294, 15.528], [6.374, 4.134, 11.489], [8.871, 6.285, 6.135], [2.648, 6.727, 10.387], [7.779, 9.42, 11.058], [7.275, 6.494, 6.476], [5.51, 1.081, 18.833], [8.05, 10.182, 12.513], [2.263, 4.556, 7.731], [8.531, 4.134, 8.06], [8.961, 0.989, 12.107], [10.399, 9.663, 6.997], [6.222, 5.468, 5.721], [3.064, 0.186, 9.242], [1.173, 10.348, 13.84], [7.186, 9.444, 7.057], [1.81, 0.62, 19.332], [3.592, 10.438, 24.352], [6.893, 9.068, 19.629], [8.849, 8.089, 20.116], [8.828, 2.792, 22.351], [7.088, 7.998, 24.307], [7.094, 10.441, 24.355], [5.339, 4.039, 23.935], [5.354, 2.547, 20.204], [7.09, 1.381, 22.83], [0.018, 1.938, 20.648], [7.154, 1.518, 20.72], [3.589, 2.746, 24.302], [0.578, 4.928, 18.288], [3.594, 6.626, 22.829], [8.841, 0.262, 22.541], [4.984, 3.379, 11.639], [3.588, 5.189, 24.36], [9.285, 4.531, 19.341], [1.834, 2.785, 22.349], [0.094, 5.185, 24.364], [8.836, 8.039, 22.349], [5.343, 0.263, 22.537], [6.801, 3.944, 20.076], [10.056, 5.764, 12.94], [9.429, 9.788, 19.192], [1.945, 2.628, 20.183], [3.566, 6.738, 20.712], [5.705, 9.752, 17.053], [5.343, 9.291, 23.927], [5.337, 2.789, 22.346], [0.184, 0.712, 18.151], [7.089, 5.19, 24.364], [8.63, 7.303, 16.219], [3.661, 1.406, 20.768], [0.084, 2.743, 24.305], [8.838, 4.04, 23.939], [5.294, 7.714, 20.048], [5.342, 5.51, 22.545], [10.038, 4.984, 16.59], [7.091, 6.629, 22.834], [7.233, 6.757, 20.651], [7.426, 4.281, 17.255], [1.845, 9.288, 23.927], [0.095, 6.623, 22.832], [8.716, 2.807, 20.245], [0.763, 9.826, 16.931], [1.85, 8.035, 22.342], [7.083, 2.747, 24.307], [3.598, 7.996, 24.3], [8.842, 5.513, 22.552], [3.67, 0.179, 18.711], [3.591, 1.377, 22.827], [10.227, 10.078, 15.242], [0.015, 7.01, 20.694], [3.715, 3.151, 19.079], [8.467, 9.404, 16.559], [0.099, 7.994, 24.299], [8.039, 5.656, 15.095], [1.842, 5.507, 22.542], [8.842, 9.292, 23.932], [7.075, 1.505, 16.269], [3.688, 8.586, 15.728], [0.092, 10.434, 24.358], [7.313, 5.432, 18.869], [3.064, 2.983, 17.02], [1.423, 6.903, 18.441], [1.839, 0.259, 22.538], [0.09, 1.375, 22.832], [1.84, 4.039, 23.935], [8.591, 7.038, 18.273], [5.344, 8.038, 22.342], [8.75, 3.415, 15.891], [0.615, 6.91, 13.897], [4.661, 1.369, 12.271], [5.992, 5.644, 14.445], [5.548, 6.395, 18.645], [3.152, 6.968, 16.993], [3.939, 8.7, 18.858], [5.538, 9.404, 15.064], [4.968, 1.211, 14.661], [4.733, 6.08, 16.114], [1.075, 2.852, 18.171], [3.456, 6.955, 11.736], [9.795, 3.388, 14.072], [2.528, 5.0, 17.372], [7.393, 10.57, 18.118], [1.26, 8.032, 12.644], [8.784, 1.772, 18.491], [10.083, 3.438, 11.487], [10.288, 7.832, 15.272], [1.793, 6.566, 20.297], [4.944, 3.178, 16.494], [6.766, 7.741, 15.482], [6.694, 3.376, 14.614], [3.172, 0.989, 17.059], [6.545, 5.447, 12.385], [1.545, 4.648, 20.093]]}, "run_times": ["melt and quench of 2 cells with the learned potential PET-MAD, 64 runs (170 atoms): 2,707 to 6,638 s each on 4 vCPUs (AMD EPYC, Intel Xeon).", "r²SCAN relaxation, 128 runs (170 atoms): 291 to 1,567 s each on 16 vCPUs (AMD EPYC, Intel Xeon).", "HSE06 single point, 4 runs (170 atoms): 476 to 1,054 s each on 16 vCPUs (AMD EPYC, Intel Xeon)."]}